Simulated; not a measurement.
{"material": "amorphous SiO₂/largely crystalline HfO₂ with an oxide layer of Dy, at 3.6×10¹⁴ cations/cm²", "family": "thinner and thicker dipole layers between amorphous silica and largely crystalline hafnia", "design": {"dopant": "Dy", "codopant": null, "share": 50, "cations": 4}, "added_cations_1e14_per_cm2": {"Dy": 3.63}, "method": "Learned potentials made this structure. NEP89 quenched the two films, and PET-MAD relaxed them, and then, with every mass set to 25 u, melted the middle of the stack at 5000 K, held it at 3200 K for 4.5 ps, cooled it to 1400 K in 9 ps and then to 100 K, and relaxed it. r²SCAN in our DFT code at 500 eV (PAW, Γ point, dipole correction) then relaxed it for up to 12 steps, towards 0.12 eV/Å. Atoms tagged 0 stayed where the potentials put them, and those tagged 2 moved as one body. The undoped stacks' and crystalline oxides' values were calculated beforehand in our DFT code, with the same PAW files. A threshold shift is the vacuum step of a blank, which is the same stack with a layer of HfO₂, less this stack's. The learned potential is poor for open 4f shells, so it melted Y in place of Dy, and only the DFT relaxation tells the two apart. There Dy is trivalent, with its 4f electrons held in the core, so their levels are left out of the gap. The blank's layer has as many cations as this one. What HSE06 adds to the blank is taken from a blank with eight. No cell was tested for whether bonds still join the silica to the hafnia.", "check_against_measurements": "At this dose the method failed its check. With La, Al and Y, mean shifts from the blank were 0.165 V off, where predicting no shift gives 0.166, though the three came out in the measured order. From the stack with no layer, which wasn't the check's zero, they were 0.05 V off. The measured values were interpolated or scaled from other doses, and the other elements and quantities are unchecked at this one. Measured with Dy alone, in other stacks: about −0.25 V from a 1 nm cap, of which an unknown share reached the interface (Van Elshocht et al., Journal of Vacuum Science and Technology B 27, 209, 2009).", "limits": "There is no silicon channel, gate metal or fixed charge, and the layer was put at the interface by hand. The potentials have no explicit long-range electrostatics. PET-MAD's energies favour large dipoles more than r²SCAN's do, so it probably exaggerates differences between layers. The slab's free faces can set its gap. The melt's height is fixed by an assumed volume for each oxide, which the added thickness mostly repeats.", "note": "This is one small glass. Its step scatters from glass to glass by 0.6 to 1.2 V, depending on the layer, so only the mean of many is a prediction. A state's shares are as our DFT code divides it among the atoms, and another division would give other shares.", "caution": "Some of these results are doubtful; see the notes after them.", "zero_of_the_shifts": "The blank only adds HfO₂ to HfO₂, which should shift nothing, yet its vacuum step lies 0.21 ± 0.05 V from that of the stack with no layer, for an unknown cause. So the zero of these shifts is unsure by about that much, and those from the blank were mostly more negative than the measured ones. This layer's mean shift is negative from the blank and positive from the stack with no layer, so the calculation doesn't show which way it moves a threshold.", "threshold_shift_of_all_cells_V": {"mean": -0.096, "standard_error": 0.072, "cells": 127, "mean_from_the_stack_with_no_layer": 0.116}, "r2SCAN": {"vacuum_step_hafnia_less_silica_eV": -1.502, "slab_gap_eV": 4.27, "highest_filled_state_shares": {"O": 0.94, "Si": 0.01, "Hf": 0.04, "Dy": 0.02}, "lowest_empty_state_shares": {"O": 0.39, "Si": 0.0, "Hf": 0.61, "Dy": 0.0}, "threshold_shift_V": 0.825, "largest_force_left_eV_per_angstrom": 0.114, "dopants": {"Dy": {"effective_coordination_number": 5.28, "oxygen_bond_angstrom": 2.267, "share_of_its_oxygens_on_Si": 0.47, "share_of_its_oxygens_on_Hf": 0.6}}, "Si_O_Si_bridges": 43, "oxygens_on_one_Si": 10, "O_O_bonds": 0}, "structure_from_the_learned_potentials": {"cell_angstrom": [10.5, 10.5, 28.0], "elements": "O Si O Si O O O O O O Si O Si O O O O Si O Si O O O Si O O Si O O O O Si Si Si O O Si O Si O O O O O O O Si Si Si O Si O Si Si O Si O O O O Si O Si Si O O O O O O Si O O Hf O O O O O O O Hf O O Hf O O Hf Hf Hf Hf O O O O O Hf O O O O O Hf O Hf Hf Hf O Hf O Hf Hf O O O Hf O Hf Hf O O O O Hf O O O O O O Hf O O Hf O O Hf O O Hf Hf O O O O O O O Dy O O Dy Dy Dy", "tags": "1000110001011011010110111001100111110001110011100010011110000100000001001121121222111222111222112121122121211221121121122122122221122211211222111111111111", "positions_angstrom": [[1.184, 3.288, 10.384], [8.499, 0.38, 6.599], [6.005, 5.307, 8.191], [9.253, 5.872, 7.134], [6.738, 1.265, 12.296], [6.98, 3.808, 10.047], [2.183, 1.842, 8.38], [8.112, 10.235, 8.042], [0.698, 2.908, 6.46], [6.437, 9.092, 9.765], [9.8, 2.844, 7.307], [9.285, 5.072, 10.323], [0.982, 1.902, 9.535], [5.594, 0.103, 7.573], [3.031, 3.803, 12.189], [9.95, 0.209, 13.086], [1.512, 9.627, 8.049], [7.432, 8.792, 11.041], [10.091, 1.973, 8.643], [9.477, 6.646, 9.984], [4.43, 4.145, 9.999], [7.318, 10.379, 5.587], [6.745, 1.195, 9.684], [3.946, 4.888, 11.377], [8.332, 10.188, 11.117], [7.854, 5.862, 6.302], [1.434, 7.113, 6.285], [2.084, 10.402, 12.936], [2.662, 8.391, 10.039], [1.994, 0.681, 6.019], [9.397, 4.352, 7.673], [2.375, 9.034, 13.752], [0.787, 0.709, 12.366], [1.446, 3.525, 11.97], [1.255, 8.902, 15.006], [6.878, 8.55, 12.546], [5.011, 2.874, 6.384], [5.503, 6.865, 6.084], [4.252, 7.87, 6.092], [8.362, 7.499, 10.782], [1.991, 7.868, 12.636], [0.884, 0.742, 10.691], [9.069, 6.907, 8.398], [4.816, 9.271, 5.376], [0.446, 7.089, 10.533], [2.9, 6.049, 10.99], [8.28, 4.003, 10.986], [2.5, 8.381, 8.44], [2.096, 2.129, 6.775], [8.59, 2.023, 6.577], [1.961, 7.353, 11.093], [5.71, 4.23, 5.803], [5.738, 3.947, 9.068], [10.356, 5.101, 13.986], [8.78, 2.42, 11.055], [7.686, 1.205, 10.997], [0.489, 4.712, 12.554], [1.685, 7.072, 7.904], [0.053, 6.23, 6.166], [9.991, 10.393, 6.293], [1.025, 9.971, 6.518], [7.802, 4.464, 12.441], [6.66, 10.376, 8.755], [6.28, 5.552, 6.59], [3.852, 8.416, 7.559], [5.303, 1.534, 5.502], [3.381, 3.003, 6.35], [5.571, 2.79, 7.929], [1.128, 8.597, 5.69], [1.051, 2.242, 12.835], [5.718, 0.02, 5.95], [2.946, 6.941, 5.599], [8.01, 2.69, 17.833], [9.836, 1.314, 18.451], [6.394, 9.307, 20.804], [6.382, 5.138, 17.202], [8.228, 7.914, 18.666], [6.392, 4.06, 20.806], [7.919, 5.205, 19.086], [8.145, 3.734, 22.616], [8.144, 8.985, 22.617], [4.642, 5.174, 21.099], [5.202, 5.231, 12.322], [0.948, 0.185, 18.692], [8.005, 9.374, 17.083], [9.893, 9.308, 20.801], [1.151, 1.292, 22.564], [8.143, 10.423, 21.091], [8.679, 2.581, 15.946], [0.9, 4.675, 16.817], [10.211, 7.59, 15.326], [9.896, 1.334, 20.61], [4.645, 1.292, 22.563], [2.891, 4.061, 20.806], [4.464, 2.967, 14.766], [2.918, 4.932, 16.932], [4.645, 10.422, 21.092], [4.748, 5.242, 19.066], [1.142, 3.732, 22.624], [8.593, 8.735, 15.103], [1.002, 5.808, 14.936], [6.394, 6.584, 20.614], [2.893, 7.838, 22.196], [8.307, 0.04, 18.851], [2.893, 2.585, 22.191], [4.884, 4.624, 15.904], [9.894, 2.588, 22.192], [1.473, 7.994, 18.827], [1.725, 9.323, 17.282], [1.139, 8.985, 22.618], [1.143, 5.172, 21.098], [10.124, 7.159, 18.635], [6.691, 7.808, 16.737], [2.896, 1.338, 20.604], [9.238, 0.735, 16.487], [3.066, 6.475, 18.437], [4.639, 3.732, 22.62], [6.532, 6.748, 18.46], [4.718, 8.353, 16.189], [9.897, 4.057, 20.805], [8.136, 1.295, 22.561], [1.077, 5.442, 18.788], [1.15, 6.544, 22.568], [1.142, 10.424, 21.091], [10.158, 8.691, 17.127], [2.898, 6.588, 20.612], [2.892, 9.312, 20.809], [9.893, 6.584, 20.614], [8.145, 6.544, 22.569], [5.133, 2.888, 17.376], [6.478, 3.7, 18.591], [6.392, 1.334, 20.605], [4.645, 8.982, 22.617], [6.394, 7.836, 22.196], [6.613, 4.545, 14.777], [6.249, 10.122, 16.156], [9.894, 7.84, 22.193], [2.782, 7.635, 16.759], [3.466, 10.214, 16.911], [6.392, 2.587, 22.189], [8.145, 5.174, 21.096], [4.644, 6.541, 22.573], [9.962, 6.167, 16.882], [4.931, 6.56, 15.202], [3.842, 9.046, 14.407], [0.114, 2.928, 17.371], [9.947, 3.865, 14.981], [7.334, 1.831, 14.762], [7.948, 10.345, 13.715], [4.71, 7.738, 18.311], [9.243, 6.314, 13.941], [6.065, 3.14, 13.255], [4.809, 1.233, 16.072], [6.824, 6.308, 13.558]]}, "structure_after_r2SCAN": {"cell_angstrom": [10.5, 10.5, 28.0], "elements": "O Si O Si O O O O O O Si O Si O O O O Si O Si O O O Si O O Si O O O O Si Si Si O O Si O Si O O O O O O O Si Si Si O Si O Si Si O Si O O O O Si O Si Si O O O O O O Si O O Hf O O O O O O O Hf O O Hf O O Hf Hf Hf Hf O O O O O Hf O O O O O Hf O Hf Hf Hf O Hf O Hf Hf O O O Hf O Hf Hf O O O O Hf O O O O O O Hf O O Hf O O Hf O O Hf Hf O O O O O O O Dy O O Dy Dy Dy", "tags": "1000110001011011010110111001100111110001110011100010011110000100000001001121121222111222111222112121122121211221121121122122122221122211211222111111111111", "positions_angstrom": [[1.212, 3.311, 10.345], [8.499, 0.38, 6.599], [6.005, 5.307, 8.191], [9.253, 5.872, 7.134], [6.779, 1.328, 12.25], [6.961, 3.803, 10.07], [2.183, 1.842, 8.38], [8.112, 10.235, 8.042], [0.698, 2.908, 6.46], [6.432, 9.098, 9.763], [9.8, 2.844, 7.307], [9.287, 5.087, 10.287], [0.984, 1.917, 9.522], [5.594, 0.103, 7.573], [3.042, 3.86, 12.166], [9.936, 0.299, 13.069], [1.512, 9.627, 8.049], [7.436, 8.815, 11.034], [10.091, 1.973, 8.643], [9.468, 6.664, 9.98], [4.419, 4.148, 9.977], [7.318, 10.379, 5.587], [6.767, 1.204, 9.662], [3.942, 4.936, 11.33], [8.346, 10.2, 11.098], [7.854, 5.862, 6.302], [1.434, 7.113, 6.285], [2.099, 10.451, 12.84], [2.668, 8.42, 10.032], [1.994, 0.681, 6.019], [9.397, 4.352, 7.673], [2.428, 9.096, 13.647], [0.778, 0.763, 12.34], [1.466, 3.561, 11.926], [1.336, 8.996, 14.911], [6.875, 8.604, 12.535], [5.011, 2.874, 6.384], [5.503, 6.865, 6.084], [4.252, 7.87, 6.092], [8.345, 7.502, 10.787], [1.99, 7.894, 12.596], [0.861, 0.771, 10.674], [9.069, 6.907, 8.398], [4.816, 9.271, 5.376], [0.43, 7.13, 10.52], [2.885, 6.075, 10.921], [8.299, 4.013, 10.958], [2.5, 8.381, 8.44], [2.096, 2.129, 6.775], [8.59, 2.023, 6.577], [1.952, 7.378, 11.06], [5.71, 4.23, 5.803], [5.738, 3.947, 9.068], [10.343, 5.158, 13.869], [8.821, 2.443, 11.001], [7.725, 1.227, 10.96], [0.488, 4.754, 12.451], [1.685, 7.072, 7.904], [0.053, 6.23, 6.166], [9.991, 10.393, 6.293], [1.025, 9.971, 6.518], [7.832, 4.483, 12.41], [6.66, 10.376, 8.755], [6.28, 5.552, 6.59], [3.852, 8.416, 7.559], [5.303, 1.534, 5.502], [3.381, 3.003, 6.35], [5.571, 2.79, 7.929], [1.128, 8.597, 5.69], [1.077, 2.29, 12.811], [5.718, 0.02, 5.95], [2.946, 6.941, 5.599], [8.053, 2.767, 17.697], [9.902, 1.409, 18.27], [6.469, 9.419, 20.626], [6.438, 5.197, 17.049], [8.304, 7.999, 18.511], [6.467, 4.172, 20.628], [7.991, 5.283, 18.914], [8.22, 3.846, 22.439], [8.219, 9.097, 22.44], [4.717, 5.286, 20.921], [5.216, 5.296, 12.244], [1.019, 0.288, 18.51], [8.085, 9.434, 16.941], [9.968, 9.42, 20.623], [1.226, 1.404, 22.386], [8.218, 10.535, 20.913], [8.618, 2.656, 15.792], [0.938, 4.754, 16.684], [10.284, 7.671, 15.185], [9.971, 1.445, 20.432], [4.72, 1.404, 22.386], [2.966, 4.173, 20.628], [4.448, 3.056, 14.647], [2.962, 5.022, 16.786], [4.72, 10.534, 20.914], [4.815, 5.332, 18.892], [1.216, 3.844, 22.446], [8.671, 8.789, 14.977], [1.021, 5.848, 14.797], [6.468, 6.696, 20.437], [2.968, 7.95, 22.018], [8.372, 0.13, 18.684], [2.968, 2.697, 22.013], [4.904, 4.676, 15.79], [9.969, 2.699, 22.014], [1.574, 8.101, 18.661], [1.824, 9.428, 17.113], [1.214, 9.097, 22.44], [1.218, 5.284, 20.921], [10.216, 7.283, 18.477], [6.795, 7.841, 16.55], [2.971, 1.45, 20.426], [9.243, 0.832, 16.31], [3.131, 6.576, 18.263], [4.714, 3.844, 22.442], [6.618, 6.818, 18.278], [4.812, 8.411, 16.016], [9.972, 4.169, 20.627], [8.211, 1.407, 22.384], [1.142, 5.552, 18.632], [1.224, 6.656, 22.39], [1.217, 10.536, 20.913], [10.244, 8.797, 16.974], [2.973, 6.7, 20.434], [2.967, 9.424, 20.631], [9.968, 6.696, 20.436], [8.22, 6.656, 22.392], [5.197, 2.942, 17.242], [6.524, 3.785, 18.451], [6.467, 1.446, 20.428], [4.72, 9.093, 22.44], [6.469, 7.948, 22.018], [6.641, 4.55, 14.679], [6.342, 10.134, 15.949], [9.969, 7.952, 22.016], [2.869, 7.722, 16.591], [3.577, 10.299, 16.739], [6.466, 2.698, 22.011], [8.22, 5.286, 20.919], [4.719, 6.653, 22.396], [10.027, 6.273, 16.746], [5.01, 6.608, 15.049], [3.914, 9.098, 14.244], [0.156, 3.016, 17.222], [9.896, 3.938, 14.852], [7.18, 1.876, 14.731], [7.914, 10.393, 13.686], [4.803, 7.814, 18.12], [9.265, 6.392, 13.821], [6.025, 3.205, 13.128], [4.944, 1.308, 15.905], [6.868, 6.344, 13.491]]}, "notes_on_the_results": {"known_limit": "Where our DFT code holds a lanthanide's 4f shell in the core, it uses pslibrary's PAW files with an added f projector. That projector was set by agreement with VASP, so a repeat in VASP isn't wholly independent. "}, "run_times": ["melt and quench of 2 cells with the learned potential PET-MAD, 64 runs (154 atoms): 2,453 to 8,651 s each on 4 vCPUs (AMD EPYC, Intel Xeon).", "r²SCAN relaxation in our DFT code, 128 runs (154 atoms): 119 to 1,497 s each on 16 vCPUs (AMD EPYC, Intel Xeon).", "HSE06 single point in our DFT code, 4 runs (154 atoms): 420 to 805 s each on 16 vCPUs (AMD EPYC, Intel Xeon)."]}